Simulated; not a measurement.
{"formula": "Ti2Ta3Nb2", "space_group": "C2/m", "property": "orbital make-up of the electronic states", "method": {"name": "r²SCAN, with Löwdin's projections of the states", "program": "our DFT code", "known_error": "In our tests on 61 crystals, our DFT code and VASP agreed within 0.05 eV on a centre and 1 point on a share nine times in ten, but another choice of orbitals often changes a share by 10 to 60% of itself, and typically moves a centre by 0.1 eV, or by 0.3 for an early metal's d and 0.7 for a metal's p."}, "notes": ["Our DFT code projects the states on free atoms' orbitals, made orthogonal by Löwdin's method, and our own script averages over energy, so counts and shares are approximate.", "A shell's centre is the mean energy of the middle 80% of its filled states, over all its element's atoms, and its marks are the means around their 10% and 90% points. Its count includes its share of the bonds, so a formally empty shell has one too.", "Energies are from the Fermi level, and states are counted down to −17 eV. A shell may have gaps between its marks, so its centre is a mean and needn't be a level. Weight in a distant band can pull a mark far out, and the centre too.", "Densities of states are of both spins, and are converged to about 5%, except beside narrow peaks and in dips. Those at the Fermi level are averaged over about 0.1 eV, so beside a steep edge they take in its tail.", "The rest of the states lies in shells that aren't named, such as most elements' outer s, or in no orbital, as between the atoms. Most metals' empty p shells aren't projected on, so their neighbours' counts and shares take in part of that weight.", "These states are calculated without spin–orbit coupling, which would split Ta 5d."], "structure": {"cell": {"a": 18.941, "b": 4.643, "c": 2.841, "beta": 95.39}, "sites": [["Ti", "4i", 0.1443, 0, 0.4642], ["Ta", "2a", 0, 0, 0], ["Ta", "4i", 0.2872, 0, 0.8872], ["Nb", "4i", 0.4288, 0, 0.2811]], "relaxed_in": "r²SCAN", "starting_structure": "a calculated one from the Alexandria database"}, "values": {"filled_shells": {"Ti 3d": {"electrons_per_atom": 2.8, "centre_eV": -1.29, "lower_mark_eV": -3.1, "upper_mark_eV": -0.2}, "Ta 5d": {"electrons_per_atom": 4.1, "centre_eV": -1.63, "lower_mark_eV": -3.3, "upper_mark_eV": -0.3}, "Nb 4d": {"electrons_per_atom": 4.4, "centre_eV": -1.65, "lower_mark_eV": -3.4, "upper_mark_eV": -0.3}}, "states_at_the_fermi_level_per_eV_per_atom": 1.42, "mean_states_per_eV_per_atom_in_ranges_from_the_fermi_level": {"−1.5 to 0 eV": 1.57, "−0.3 to 0 eV": 1.47, "0 to 0.3 eV": 1.35, "0 to 1.5 eV": 0.81}, "shares_at_the_fermi_level_percent": {"Ta 5d": 32, "Ti 3d": 30, "Nb 4d": 23, "the rest": 16}, "states_at_the_fermi_level_per_eV_per_atom_of_its_element": {"Ti 3d": 1.49, "Ta 5d": 1.06, "Nb 4d": 1.13}}, "ground_state": {"method": "r²SCAN", "program": "our DFT code", "energy_above_hull_meV_per_atom": 43, "magnetic_order": "none"}, "notes_on_the_results": {"notes": ["Within 1.5 eV of the Fermi level the density of states, per eV and atom and averaged over about 0.1 eV, is highest (1.82) at −1.20 eV. It stays above half of that from −1.53 to +0.72 eV, which reaches beyond those 1.5 eV. Within 1.5 eV of the Fermi level it is lowest (0.37) at +1.10 eV."]}, "run_times": {"this_property": ["Our DFT code, r²SCAN single point with density of states (7 atoms, 832 k-points, 5,175-point k-mesh for the density of states): 51 s on 16 vCPUs (AMD EPYC)."]}}